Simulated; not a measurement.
{"formula": "Ca8H2As4O", "space_group": "I4/mmm", "property": "orbital make-up of the electronic states", "method": {"name": "r²SCAN, with Löwdin's projections of the states", "program": "our DFT code", "known_error": "In our tests on 61 crystals, our DFT code and VASP agreed within 0.05 eV on a centre and 1 point on a share nine times in ten, but another choice of orbitals often changes a share by 10 to 60% of itself, and typically moves a centre by 0.1 eV, or by 0.3 for an early metal's d and 0.7 for a metal's p."}, "notes": ["Our DFT code projects the states on free atoms' orbitals, made orthogonal by Löwdin's method, and our own script averages over energy, so counts and shares are approximate.", "A shell's centre is the mean energy of the middle 80% of its filled states, over all its element's atoms, and its marks are the means around their 10% and 90% points. Its count includes its share of the bonds, so a formally empty shell has one too.", "What a shell has below the lowest energy that is counted, as in the 2s bands of N, O and F, is left out, so its count can be short.", "Energies are from the valence-band top, and states are counted down to −12 eV, or −17 for As 4s. A shell may have gaps between its marks, so its centre is a mean and needn't be a level. Weight in a distant band can pull a mark far out, and the centre too.", "The shares of the highest filled and the lowest empty state are means over any states that are degenerate with them. Those within 0.3 eV can differ, since a flatter band nearby can outweigh that state.", "The rest of the states lies in shells that aren't named, such as most elements' outer s, or in no orbital, as between the atoms. Most metals' empty p shells aren't projected on, so their neighbours' counts and shares take in part of that weight.", "The empty d shell of Ca is projected on for the shares, and not for the counts.", "The d shell of Ca is wide enough to take in part of the neighbours' states, so its weight in the filled states can be too high.", "The remaining notes are on the crystal's structure and ground state.", "The gap in r²SCAN is typically 20 to 30% too narrow, by our tests."], "values": {"filled_shells": {"H 1s": {"electrons_per_atom": 1.6, "centre_eV": -4.22, "lower_mark_eV": -4.9, "upper_mark_eV": -1.6}, "As 4s": {"electrons_per_atom": 1.8, "centre_eV": -9.5, "lower_mark_eV": -9.8, "upper_mark_eV": -8.9}, "As 4p": {"electrons_per_atom": 5.0, "centre_eV": -1.36, "lower_mark_eV": -2.3, "upper_mark_eV": -0.6}, "O 2p": {"electrons_per_atom": 5.4, "centre_eV": -3.87, "lower_mark_eV": -4.4, "upper_mark_eV": -2.9}}, "shares_within_0.3_eV_of_the_valence_band_top_percent": {"As 4p": 73, "Ca 3d": 14, "H 1s": 8, "O 2p": 1, "the rest": 4}, "shares_within_0.3_eV_of_the_conduction_band_bottom_percent": {"Ca 3d": 79, "As 4p": 6, "the rest": 14}, "shares_of_the_highest_filled_state_percent": {"As 4p": 75, "Ca 3d": 10, "H 1s": 10, "O 2p": 3, "As 4s": 1, "the rest": 2}, "shares_of_the_lowest_empty_state_percent": {"Ca 3d": 78, "As 4p": 7, "O 2p": 1, "the rest": 15}}, "structure": {"cell": {"a": 4.474, "c": 31.896}, "sites": [["Ca", "4c", 0, 0.5, 0], ["Ca", "4d", 0, 0.5, 0.25], ["Ca", "4e", 0, 0, 0.0842], ["Ca", "4e", 0, 0, 0.3417], ["H", "4e", 0, 0, 0.2724], ["As", "4e", 0, 0, 0.1789], ["As", "4e", 0, 0, 0.4336], ["O", "2a", 0, 0, 0]], "relaxed_in": "r²SCAN", "starting_structure": "a calculated one, made by putting other elements into a structure from the Materials Project or the Crystallography Open Database and relaxing it with the learned potential PET-OMat"}, "ground_state": {"method": "r²SCAN", "program": "our DFT code", "energy_above_hull_meV_per_atom": 16, "magnetic_order": "none"}, "run_times": {"this_property": ["Our DFT code, r²SCAN single point with density of states, 2 runs (15 atoms, 6×6×6 k-mesh, 13×13×13 k-mesh for the density of states): 50 s to 1.9 min each on 16 vCPUs (Intel Xeon).", "Of these, the runs added for the analysis of the shells (methods run: r²SCAN) used 13 vCPU-minutes.", "Of these, the runs added for the analysis of the band edges (methods run: r²SCAN) used 31 vCPU-minutes.", "A calculation may also rest on runs that weren't added for it."]}}